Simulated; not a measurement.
{"material": "amorphous La₆₁Si₃₉ oxide", "nominal_atomic_percent": {"La": 22.63, "O": 62.89, "Si": 14.47}, "how_its_cells_were_made": "The learned potential PET-MAD-S 1.6 cooled 6 melts of about 97 atoms (starting temperature 3800 to 4200 K) at 84 to 92 K/ps, with its pressure corrected to DFT's, to 45% of their starting temperature, and then to 300 K in a few ps. VASP, in r²SCAN+rVV10 without spin, then relaxed each glass's atoms and volume at 0 K. Springs kept the hot anions from pairing. So fast a quench leaves more disorder than a real glass has, and the composition may really crystallise or unmix.", "cell": "Number 4 of 6. One cell's values scatter about the glass's.", "atoms_in_the_cell": {"La": 22, "O": 61, "Si": 14}, "structure": {"method": "A learned potential's quench, last relaxed in r²SCAN+rVV10 by our DFT code.", "cubic_cell_side_angstrom": 11.267, "positions_angstrom": {"La": [[6.01, 3.23, 3.35], [3.78, 4.15, 9.89], [8.24, 0.84, 4.86], [9.42, 1.43, 8.7], [0.24, 5.88, 10.95], [3.79, 5.89, 2.04], [1.0, 0.99, 6.18], [8.59, 0.39, 1.11], [6.93, 7.11, 10.98], [0.81, 6.45, 7.39], [3.01, 8.26, 10.71], [4.78, 1.48, 6.86], [3.18, 1.18, 2.82], [10.4, 9.02, 9.61], [9.08, 8.59, 3.08], [2.18, 9.09, 4.18], [2.39, 0.5, 9.78], [2.22, 4.18, 4.76], [5.57, 9.52, 2.38], [9.46, 3.98, 2.36], [7.17, 8.79, 6.76], [9.71, 3.97, 5.98]], "O": [[3.04, 2.0, 5.22], [10.04, 5.2, 8.1], [5.33, 7.02, 6.18], [0.02, 8.07, 4.0], [10.1, 6.14, 2.82], [7.0, 8.98, 9.23], [7.69, 10.68, 3.03], [1.03, 7.52, 9.4], [4.26, 7.68, 3.76], [7.66, 8.5, 1.27], [8.24, 5.07, 0.49], [7.14, 0.21, 8.22], [1.38, 4.6, 9.09], [4.19, 6.55, 8.68], [6.35, 11.07, 10.9], [9.76, 1.38, 2.94], [5.14, 10.08, 6.76], [0.06, 5.65, 5.13], [0.06, 3.92, 0.93], [10.44, 10.7, 7.81], [0.49, 1.91, 8.56], [8.05, 3.1, 7.56], [0.28, 2.88, 3.96], [8.73, 10.78, 10.14], [2.88, 2.64, 8.16], [0.67, 9.89, 5.88], [0.86, 3.65, 6.71], [10.46, 10.19, 1.74], [6.81, 8.06, 4.32], [3.83, 9.7, 9.12], [8.16, 6.77, 7.04], [3.89, 10.53, 3.63], [10.46, 8.2, 7.32], [4.88, 7.73, 0.82], [5.72, 5.56, 3.87], [11.06, 7.99, 0.59], [9.95, 1.66, 6.22], [9.16, 9.81, 5.6], [0.93, 10.13, 10.89], [4.48, 1.66, 10.31], [9.12, 7.03, 9.68], [2.83, 11.11, 7.31], [2.97, 5.82, 6.38], [0.97, 0.31, 3.87], [3.7, 3.63, 2.9], [5.68, 4.54, 0.31], [8.25, 3.38, 4.25], [6.06, 1.66, 5.01], [1.86, 2.5, 10.87], [2.62, 5.9, 0.06], [7.39, 3.01, 10.09], [7.39, 5.29, 8.96], [3.79, 10.82, 0.44], [10.37, 1.77, 11.05], [1.62, 6.09, 3.14], [7.53, 2.79, 1.42], [5.37, 1.15, 1.66], [0.88, 1.55, 1.72], [5.49, 3.52, 8.22], [1.84, 9.12, 1.85], [3.15, 8.33, 6.92]], "Si": [[5.56, 7.02, 4.52], [7.17, 3.87, 0.23], [1.36, 3.24, 8.2], [10.51, 9.63, 6.55], [0.46, 9.42, 1.06], [0.15, 6.49, 3.72], [8.73, 6.12, 8.39], [3.76, 9.77, 7.52], [7.02, 3.72, 8.62], [5.0, 0.62, 0.17], [0.09, 1.47, 3.16], [7.19, 10.56, 9.55], [0.45, 2.45, 0.39], [3.98, 6.84, 7.12]]}}, "density": {"method": "The volume that VASP's r²SCAN+rVV10 gave after the learned potential's quench.", "known_error": "It was 4% from the measured density (root mean square) in 45 oxide glasses and dense films.", "g_per_cm3": 5.14}, "thermal_conductivity": {"method": "Calculated by the harmonic theory of Allen and Feldman, in r²SCAN+rVV10 without spin, by our plane-wave PAW DFT code. That relaxed the cell's atoms again at its volume, to 0.003 eV/Å, and found its force constants by perturbation theory, at 500 eV and Γ. They were interpolated to 4×4×4 wavevectors, with the long-ranged forces of the Born charges. A mode's diffusivity sums its couplings to the others by the heat flux, and we gave that sum's delta function a Gaussian's standard deviation of 1 meV, which is four spacings of the lower half of the modes. The modes have Bose–Einstein statistics, and the structure is frozen at every temperature. Anharmonicity, the long free paths of sound waves, any electrons' heat and a film's interfaces are left out.", "known_error": "It usually reads low, and it failed its check on films. For about 55 bulk oxide glasses at room temperature, it gave a median 0.8 of the measured value, and 0.65 to 1.1 for eight in ten. About a quarter of those were measured as diffusivities, which we multiplied by our own heat capacities. For 19 oxide and nitride films the median was 0.8 too, but that range was 0.5 to 1.6, and it predicted the changes between one laboratory's films no better than assuming none. In–Zn and In–Ga–Zn oxides read 0.45 to 0.75, and no oxide of Hf or Zr could be checked. Other temperatures are nearly unchecked, and the cold values can be much lower still, as Si₃N₄'s was at 100 K.", "at_300_k_w_per_m_k": 0.668, "along_x_y_and_z_at_300_k_w_per_m_k": [0.664, 0.647, 0.694], "by_temperature_w_per_m_k": {"100 K": 0.386, "150 K": 0.501, "200 K": 0.578, "250 K": 0.631, "300 K": 0.668, "400 K": 0.716, "500 K": 0.744, "600 K": 0.762}}, "dielectric_response": {"method": "Perturbation theory in r²SCAN+rVV10 by our DFT code, on a shifted 2×2×2 mesh, with the ions' part from the harmonic modes at Γ. One soft mode can dominate that part in a cell.", "known_error": "These weren't themselves checked against measurements. In 356 oxide cells both constants were a median 2% above those of a method in VASP, whose static constant erred by about 25% against measured oxides. That one was 1.6 to 1.8 times too high for five of nine films with much La or Zr, and only 0.4 to 0.6 of the four highest measured constants, those of Nb₂O₅, SrTa₂O₆, LaLuO₃ and a bismuth borate.", "electronic_dielectric_constant": 3.53, "static_dielectric_constant": 17.3, "mean_born_charges_e": {"La": 4.05, "O": -2.19, "Si": 3.19}}, "run_times": ["r²SCAN+rVV10 relaxation, perturbation theory with a field and Allen–Feldman sums in our DFT code (97 atoms): 533 s on 16 vCPUs (AMD EPYC)."]}